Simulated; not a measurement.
{"step": "CHCHCHCHCC* → CCHCHCHCC* + H*", "face": "β-Mo₂N(001)", "about": "Part of a network of reactions for the thermal atomic layer deposition of Mo2N on itself. The slab was cut from the crystal at rev-vdW-DF2's lattice (a = 4.244, c = 7.987 Å), and is 10.3 Å thick, with its lowest 67% of atoms held and Mo and N outermost. In rev-vdW-DF2 it had the lowest surface energy of 12 endings with the film's own formula, of 8 low-index faces that aren't polar, each in its smallest cell. In rev-vdW-DF2's tests of this slab with Cl, CO and an adatom, a finer k-mesh than the energies' moved an energy of adsorption by up to 0.03 eV (1.3%), a wider cell (where the site was the same) by 0.01 eV (0.4%), and more held layers by 0.01 eV (0.6%), where the percentages are of those energies' mean size. In rev-vdW-DF2 3.5% of the bulk crystal's phonon modes are imaginary, down to 125i cm⁻¹, so it may distort, though this slab didn't. By that functional's static energies this ending would take up more N wherever the film is stable, so a lone fragment here binds to a face that would probably be partly covered. Vibrations are taken on a rigid slab, so by the reduced mass the stretch of a bond to one of its N, other than H's, can be a quarter or more too low. The film is taken to be this form of the crystal, though it may grow in another, or be amorphous.", "method": "Plane-wave PAW DFT in our DFT code. rev-vdW-DF2 made the structures and vibrations, from starts that learned potentials proposed, and r²SCAN+rVV10, optB88-vdW and RPBE are single points on those structures. optB88-vdW is close kin to rev-vdW-DF2, so their agreement shows little, and RPBE has no dispersion, so it binds large fragments too weakly. A star marks what is adsorbed. Each fragment is alone in its cell on a clean face, where a film that grows is crowded and rough. Energies are electronic, with no zero-point energy unless they say so. The slab is Mo72N36, with its lowest 72 atoms held, in a cell of 1.08 nm² by 27.5 Å, with a dipole correction. Its k-mesh is 2×2 shifted for structures and 3×3 shifted for energies, which are extrapolated from a Gaussian smearing of 0.2 eV. Each energy had a search for lower electronic states. rev-vdW-DF2's also tested for a magnet, and the other methods have spin only where it found one. Wavenumbers are with the slab held still, so by the reduced mass the stretch of a bond to one of its atoms is too low, by up to about half where that atom is much the lighter. Reactants and products are each at their lowest found, and apart, from runs that aren't among those timed here. Atoms count as bonded within 1.22 times the sum of their covalent radii plus 0.1 Å, and hollows of different stacking aren't told apart.", "search": "The learned potential PET-MAD began 18 scans and 40 guesses with the bonds half made, and refined the lowest, which it also tried at 24 other places. Another learned potential climbed from 32 copies of the lowest tops. DFT tried 4 of the lowest paths, and a lower one may exist. Moves between sites and conformers are taken to be faster than the step. One calculator jumped between all these structures, which is the likely cause of any warning on its trajectory's energy.", "known_errors": ["Against 15 barriers of small molecules on Ru, Rh, Ir and NiAl, derived from measurements (three are those of functionals that match molecular beams, one of them RPBE), the mean absolute error was 0.41 eV (46% of the mean size) in rev-vdW-DF2, 0.50 (55%) in r²SCAN+rVV10, 0.35 (39%) in optB88-vdW and 0.16 (18%) in RPBE. On average rev-vdW-DF2 put the 7 from the gas 0.56 eV (77%) too low, the 5 splittings on the surface 0.29 eV (31%) too low and the 3 recombinations 0.28 eV (22%) too high. In rev-vdW-DF2, 29 differences between them of over 0.2 eV (0.87 on average) were 58% off, and 86% had the right sign. So rev-vdW-DF2 missed our pass mark (0.2 eV and 25%, with differences under 50% off and 85% right in sign). RPBE met it. Trends between faces are barely tested. No measured case had a halogen, a precursor or a large ligand, or was on Mo or a silicide.", "A random 162 steps were searched again on PET-MAD alone, about three times as hard and from another seed. In rev-vdW-DF2 its top was over 0.1 eV lower (about 14% of a typical barrier) in 24, and that much higher in 11. Only 10 of the lower ones were converged saddles that lead to the products, and those were at most 0.5 eV lower.", "As a test of the program alone, VASP made r²SCAN+rVV10 single points on the same structures for 1099 steps of smaller fragments without spin. Its barriers differed from our DFT code's by a mean 0.004 eV (0.6% of their mean size), and by at most 0.03."], "outcome": "The top is a saddle that was converged on DFT's forces, with a negative curvature along its mode. DFT relaxations from its two sides gave the structures before and after it. Those could stop at 0.05 eV/Å, so either may be a shelf and no true minimum.", "top_above_the_reactants_eV": {"rev-vdW-DF2": 0.57, "r²SCAN+rVV10": 0.71, "optB88-vdW": 0.63, "RPBE": 0.51, "range": "0.20 eV, 33% of their mean size (0.14 eV without RPBE)"}, "reaction_energy_eV": {"rev-vdW-DF2": -0.24, "r²SCAN+rVV10": -0.08, "optB88-vdW": -0.16, "RPBE": -0.28, "range": "0.20 eV, 105% of their mean size (0.16 eV without RPBE)", "signs": "agree"}, "rates": {"about": "By transition-state theory, at kT/h over the highest in free energy of the top and the two sides, with no tunnelling, diffusion or count of equivalent paths. Where two fragments meet, a constant is per site, and is to be multiplied by both coverages. The adsorbate's atoms vibrate harmonically on a rigid slab, with imaginary modes and those under 50 cm⁻¹ raised to that, which understates the entropy of what is loosely bound.", "°C": [200, 300, 400], "forward": {"rev-vdW-DF2_zero_point_change_to_the_top_eV": -0.17, "rev-vdW-DF2_prefactor_over_the_top_at_300_°C_per_s": "2.0e+13", "log10_rate_constant_per_s": {"rev-vdW-DF2": [8.8, 9.7, 10.3], "r²SCAN+rVV10": [7.4, 8.5, 9.3], "optB88-vdW": [8.3, 9.2, 9.9], "RPBE": [9.5, 10.3, 10.8], "range": [2.1, 1.8, 1.5], "range_without_RPBE": [1.4, 1.2, 1.0]}}, "backward": {"rev-vdW-DF2_zero_point_change_to_the_top_eV": 0.02, "rev-vdW-DF2_prefactor_over_the_top_at_300_°C_per_s": "6.5e+12", "log10_rate_constant_per_s": {"rev-vdW-DF2": [4.0, 5.5, 6.6], "r²SCAN+rVV10": [4.2, 5.8, 6.8], "optB88-vdW": [4.2, 5.7, 6.8], "RPBE": [4.2, 5.7, 6.8], "range": [0.2, 0.3, 0.2], "range_without_RPBE": [0.2, 0.3, 0.2]}}}, "in_rev-vdW-DF2": {"apart": {"CHCHCHCHCC*": "C to 4 Mo; C to 2 Mo (×2); C to 1 Mo (×3)", "CCHCHCHCC*": "C to 4 Mo (×2); C to 1 Mo (×2)", "H*": "H to 4 Mo"}, "along_the_path": {"before": {"eV_against_the_top_on_the_structures_mesh": -0.5, "parting_C9–H10_Å": 1.1, "bonded": "C to 4 Mo; C to 2 Mo (×2); C to 1 Mo (×3)"}, "top": {"eV_against_the_top_on_the_structures_mesh": 0.0, "parting_C9–H10_Å": 1.4, "bonded": "C to 4 Mo (×2); C to 2 Mo; C to 1 Mo; H to 1 Mo"}, "after": {"eV_against_the_top_on_the_structures_mesh": -0.55, "parting_C9–H10_Å": 2.65, "bonded": "C to 4 Mo (×2); C to 2 Mo; C to 1 Mo; H to 1 Mo"}}, "at_the_top": {"bonds_to_the_slab_Å": {"C1–Mo(s)": [2.19, 2.27, 2.31, 2.4], "C2–Mo(s)": [2.15, 2.67], "C7–Mo(s)": [2.42], "C9–Mo(s)": [2.23, 2.24, 2.33, 2.36], "H10–Mo(s)": [1.83]}, "own_bonds_Å": {"C1–C2": 1.36, "C2–C3": 1.4, "C3–C5": 1.4, "C5–C7": 1.44, "C7–C9": 1.46, "C9–H10": 1.4}, "bader_charge_e": -2.0, "bader_charges_e": {"C1": -0.75, "C2": -0.37, "C3": 0.02, "C5": -0.02, "C7": -0.14, "C9": -0.72}, "work_function_eV": {"clean": 4.15, "with_it": 4.12}, "d_band_centre_of_the_bonded_atoms_when_clean_eV": -0.29, "largest_move_of_a_slab_atom_Å": 0.22, "wavenumbers_cm-1": "599i 108 177 237 270 284 313 354 380 422 472 504 566 722 725 771 801 882 924 980 1126 1216 1324 1364 1440 1533 1593 2974 3011 3049", "structure_Å": "C1 0.00 0.00 0.79; C2 0.45 -1.04 1.54; C3 0.35 -1.91 2.63; H4 -0.39 -1.70 3.41; C5 1.08 -3.09 2.74; H6 0.81 -3.74 3.58; C7 2.17 -3.60 1.94; H8 2.66 -4.47 2.41; C9 2.90 -2.90 0.89; H10 3.87 -2.07 1.48; Mo(s) 1.38 1.46 -0.25; Mo(s) -1.44 -1.44 -0.30; Mo(s) -1.41 1.34 -0.22; Mo(s) 1.60 -1.47 -0.23; Mo(s) 1.53 -4.38 -0.26; Mo(s) 4.36 -1.62 -0.23; Mo(s) 4.34 -4.37 -0.26"}}, "run_times": ["a search for a fragment's poses with the learned potential PET-MAD (118 atoms): 732 s on 16 vCPUs (AMD EPYC).", "a search for a step's saddles with the learned potential PET-MAD (118 atoms): 915 s on 16 vCPUs (Intel Xeon).", "rev-vdW-DF2 search for a saddle and its ends in our DFT code, with the learned potential PET-MAD choosing the steps, 2 runs (118 atoms): 1,194 to 1,755 s each on 16 vCPUs (AMD EPYC, Intel Xeon).", "rev-vdW-DF2 relaxation of a slab in our DFT code (108 atoms): 56 s on 16 vCPUs (AMD EPYC).", "rev-vdW-DF2 single point on a slab in our DFT code, with a search for lower electronic states, 3 runs (108 to 118 atoms): 31 to 1,487 s each on 16 vCPUs (AMD EPYC, Intel Xeon).", "r²SCAN+rVV10 single point on a slab in our DFT code, with a search for lower electronic states, 2 runs (108 to 118 atoms): 227 to 289 s each on 16 vCPUs (AMD EPYC).", "optB88-vdW single point on a slab in our DFT code, with a search for lower electronic states, 2 runs (108 to 118 atoms): 95 to 164 s each on 16 vCPUs (AMD EPYC, Intel Xeon).", "RPBE single point on a slab in our DFT code, with a search for lower electronic states, 2 runs (108 to 118 atoms): 82 to 122 s each on 16 vCPUs (AMD EPYC, Intel Xeon).", "searches for saddles and their ends with a learned potential, and not DFT (118 atoms): 15 s on one shared H100.", "rev-vdW-DF2 force constants of an adsorbate by finite differences in our DFT code, 2 runs (118 atoms): 660 to 1,254 s each on 16 vCPUs (AMD EPYC, Intel Xeon)."]}